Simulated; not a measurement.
{"material": "amorphous SiO₂/largely crystalline HfO₂ with an oxide layer of 50% Dy and 50% Y", "family": "dipole layers between amorphous silica and largely crystalline hafnia", "design": {"dopant": "Dy", "codopant": "Y", "share": 50}, "added_cations_1e14_per_cm2": {"Dy": 3.63, "Y": 3.63}, "method": "Learned potentials made this structure. NEP89 quenched the two films, and PET-MAD relaxed them, and then, with every mass set to 25 u, melted the middle of the stack at 5000 K, held it at 3200 K for 4.5 ps, cooled it to 1400 K in 9 ps and then to 100 K, and relaxed it. r²SCAN in our DFT code at 500 eV (PAW, Γ point, dipole correction) then relaxed it for up to 12 steps, towards 0.12 eV/Å. Atoms tagged 0 stayed where the potentials put them, and those tagged 2 moved as one body. The undoped stacks' and crystalline oxides' values were calculated beforehand in our DFT code, with the same PAW files. A threshold shift is the vacuum step of a blank, which is the same stack with a layer of HfO₂, less this stack's. The learned potential is poor for open 4f shells, so it melted Y in place of Dy, and only the DFT relaxation tells the two apart. There Dy is trivalent, with its 4f electrons held in the core, so their levels are left out of the gap.", "check_against_measurements": "This method missed its check: for six elements, differences between mean shifts were 0.32 V off, where 0.25 was allowed and predicting no change gives 0.44. That supports a large change's direction, and not its size. The other quantities are unchecked. Measured with Dy alone, in other stacks: about −0.25 V from a 1 nm cap, of which an unknown share reached the interface (Van Elshocht et al., Journal of Vacuum Science and Technology B 27, 209, 2009). Measured with Y alone, in other stacks: −0.14 V for 0.1 nm of its oxide, and −0.22 V for 0.7 nm (Zheng et al., IEEE Transactions on Electron Devices, 2022).", "limits": "There is no silicon channel, gate metal or fixed charge, and the layer was put at the interface by hand. The potentials have no explicit long-range electrostatics. PET-MAD's energies favour large dipoles more than r²SCAN's do, so it probably exaggerates differences between layers. The slab's free faces can set its gap. The melt's height is fixed by an assumed volume for each oxide, which the added thickness mostly repeats.", "note": "This is one small glass. Its step scatters from glass to glass by 0.6 to 1.2 V, depending on the layer, so only the mean of many is a prediction. A state's shares are as our DFT code divides it among the atoms, and another division would give other shares.", "caution": "Some of these results are doubtful; see the notes after them.", "zero_of_the_shifts": "The blank only adds HfO₂ to HfO₂, which should shift nothing, yet its vacuum step lies 0.26 ± 0.05 V from that of the stack with no layer, for an unknown cause. So the zero of these shifts is unsure by about that much, and those from the blank were mostly more negative than the measured ones.", "threshold_shift_of_all_cells_V": {"mean": -0.301, "standard_error": 0.07, "cells": 128, "mean_from_the_stack_with_no_layer": -0.036}, "r2SCAN": {"vacuum_step_hafnia_less_silica_eV": -1.221, "slab_gap_eV": 4.294, "highest_filled_state_shares": {"Si": 0.03, "O": 0.95, "Hf": 0.0, "Y": 0.0, "Dy": 0.01}, "lowest_empty_state_shares": {"Si": 0.0, "O": 0.44, "Hf": 0.55, "Y": 0.0, "Dy": 0.0}, "threshold_shift_V": -0.406, "largest_force_left_eV_per_angstrom": 0.08, "dopants": {"Dy": {"effective_coordination_number": 5.01, "oxygen_bond_angstrom": 2.248, "share_of_its_oxygens_on_Si": 0.8, "share_of_its_oxygens_on_Hf": 0.15}, "Y": {"effective_coordination_number": 5.29, "oxygen_bond_angstrom": 2.27, "share_of_its_oxygens_on_Si": 0.62, "share_of_its_oxygens_on_Hf": 0.43}}, "Si_O_Si_bridges": 38, "oxygens_on_one_Si": 20, "O_O_bonds": 0}, "structure_from_the_learned_potentials": {"cell_angstrom": [10.5, 10.5, 29.0], "elements": "Si Si O O Si O O Si O Si Si Si O O O O Si Si O O O O Si O O O O O Si O Si O O O O O Si O Si O Si O O O O O O O O O Si O Si Si Si Si O Si O O O O O Si Si O O O O O O Si O O O O O O Hf O O O O O Hf O O Hf O Hf O O Hf O O O Hf Hf O Hf Hf O O Hf O O O O Hf Hf O Hf Hf Hf O O O O Hf O O O O O O O Hf O Hf Hf O O Hf O O O O Hf Hf Hf O Hf O O O Y Y O Y O O Y O O O Dy O Dy O O O O Dy Dy", "tags": "10011110111001011101001010100101101010011100011111101000111000010011101011221221211222222111112112122221121222212121111222111111212221212121112211111111111111111111", "positions_angstrom": [[9.677, 6.365, 14.98], [10.06, 7.42, 6.255], [2.42, 7.739, 7.393], [3.694, 8.142, 9.722], [8.437, 2.789, 11.41], [0.732, 3.437, 9.536], [6.098, 5.392, 10.442], [6.4, 3.985, 6.801], [6.139, 8.773, 12.651], [0.082, 1.532, 14.151], [5.982, 2.966, 13.536], [7.18, 6.887, 5.948], [9.618, 8.591, 7.306], [0.426, 0.294, 15.293], [2.889, 2.609, 8.317], [0.489, 9.438, 9.649], [0.734, 3.615, 11.156], [6.999, 4.3, 9.593], [6.654, 5.325, 5.858], [0.323, 5.14, 11.652], [2.307, 5.9, 5.597], [6.117, 7.909, 5.218], [4.751, 4.793, 11.241], [0.992, 3.598, 6.791], [3.865, 4.256, 10.018], [8.722, 7.001, 5.389], [1.299, 7.274, 12.584], [6.251, 1.048, 8.365], [8.091, 9.01, 7.671], [9.705, 7.791, 15.846], [3.432, 8.661, 8.243], [2.142, 0.851, 10.446], [4.972, 9.282, 14.985], [0.709, 1.144, 8.239], [5.51, 0.63, 11.03], [4.889, 4.062, 7.37], [10.375, 6.656, 12.02], [2.571, 5.163, 8.072], [4.986, 8.916, 5.843], [6.0, 0.791, 16.375], [1.538, 0.103, 9.184], [7.54, 9.481, 14.619], [0.806, 8.001, 5.35], [0.138, 6.085, 7.015], [6.625, 2.439, 6.22], [5.415, 1.372, 13.855], [6.063, 2.998, 9.854], [9.732, 7.376, 10.726], [7.935, 1.443, 10.573], [8.329, 4.11, 10.487], [6.312, 8.5, 14.25], [2.778, 10.134, 8.236], [9.582, 8.979, 10.321], [1.266, 2.675, 8.126], [3.678, 4.028, 8.437], [6.469, 0.862, 6.74], [4.951, 3.539, 12.359], [4.93, 0.464, 15.223], [9.424, 6.665, 13.367], [7.447, 4.266, 8.0], [7.717, 10.283, 6.684], [4.834, 8.659, 7.449], [3.55, 8.438, 5.156], [6.355, 1.404, 9.929], [1.484, 5.181, 6.846], [7.299, 7.582, 7.434], [2.073, 3.416, 12.05], [8.282, 9.265, 9.301], [9.354, 9.669, 11.764], [5.354, 0.035, 5.815], [3.12, 9.657, 12.719], [2.321, 7.546, 5.778], [7.88, 9.541, 18.055], [10.391, 3.552, 19.019], [3.714, 4.333, 23.793], [6.16, 7.827, 23.84], [10.361, 1.058, 19.832], [6.48, 6.076, 22.028], [7.596, 0.828, 22.308], [2.357, 7.906, 20.232], [3.759, 6.072, 21.832], [7.832, 0.681, 20.157], [2.473, 0.656, 20.227], [9.013, 9.575, 21.831], [7.597, 4.327, 22.314], [8.967, 7.828, 23.789], [3.713, 0.828, 23.783], [2.348, 7.825, 22.31], [6.155, 0.823, 23.833], [1.534, 2.333, 19.362], [3.393, 0.799, 15.519], [2.519, 4.255, 20.174], [3.596, 9.472, 19.73], [7.399, 2.737, 12.689], [8.961, 0.83, 23.785], [7.775, 7.836, 20.212], [0.543, 7.648, 17.483], [10.261, 6.075, 23.417], [10.188, 7.891, 19.376], [2.348, 4.327, 22.314], [5.013, 9.573, 23.412], [6.478, 2.578, 22.026], [1.233, 9.576, 22.03], [3.553, 7.678, 16.237], [4.823, 5.009, 19.006], [6.159, 4.322, 23.844], [1.221, 1.984, 17.421], [9.007, 2.581, 21.832], [5.01, 6.074, 23.42], [2.345, 0.827, 22.313], [3.758, 2.583, 21.834], [8.913, 6.155, 19.528], [7.6, 7.825, 22.314], [4.607, 3.251, 19.817], [1.229, 6.075, 22.023], [1.842, 8.674, 15.696], [8.05, 4.387, 20.188], [10.211, 5.873, 17.931], [8.776, 2.534, 19.63], [8.965, 4.333, 23.79], [3.761, 9.573, 21.828], [1.228, 2.576, 22.023], [5.454, 9.972, 19.061], [7.501, 6.359, 18.132], [6.359, 2.565, 19.165], [4.778, 7.642, 19.75], [1.869, 0.21, 16.742], [0.107, 9.722, 17.708], [10.26, 9.575, 23.419], [3.332, 6.18, 19.59], [0.91, 7.823, 23.84], [0.904, 0.827, 23.842], [5.01, 2.576, 23.419], [3.522, 6.271, 14.947], [0.908, 4.323, 23.84], [2.462, 6.74, 17.74], [3.717, 7.826, 23.782], [6.658, 0.852, 18.255], [10.259, 2.576, 23.417], [6.413, 8.031, 18.673], [6.466, 6.983, 14.608], [9.391, 9.779, 19.605], [6.484, 9.574, 22.02], [9.007, 6.078, 21.832], [9.992, 2.692, 11.781], [2.217, 5.336, 13.508], [8.921, 10.273, 16.116], [6.034, 3.824, 14.847], [6.526, 5.57, 16.145], [3.011, 9.456, 17.816], [0.663, 5.684, 15.19], [1.229, 9.32, 13.567], [1.173, 0.992, 13.084], [3.507, 2.328, 18.616], [3.996, 5.946, 12.071], [4.23, 8.156, 11.698], [5.36, 7.4, 17.061], [3.199, 1.33, 12.103], [8.677, 5.251, 15.629], [0.336, 2.969, 14.786], [9.026, 1.054, 14.028], [8.499, 1.718, 17.68], [7.581, 0.056, 12.583], [10.37, 3.94, 16.677]]}, "structure_after_r2SCAN": {"cell_angstrom": [10.5, 10.5, 29.0], "elements": "Si Si O O Si O O Si O Si Si Si O O O O Si Si O O O O Si O O O O O Si O Si O O O O O Si O Si O Si O O O O O O O O O Si O Si Si Si Si O Si O O O O O Si Si O O O O O O Si O O O O O O Hf O O O O O Hf O O Hf O Hf O O Hf O O O Hf Hf O Hf Hf O O Hf O O O O Hf Hf O Hf Hf Hf O O O O Hf O O O O O O O Hf O Hf Hf O O Hf O O O O Hf Hf Hf O Hf O O O Y Y O Y O O Y O O O Dy O Dy O O O O Dy Dy", "tags": "10011110111001011101001010100101101010011100011111101000111000010011101011221221211222222111112112122221121222212121111222111111212221212121112211111111111111111111", "positions_angstrom": [[9.695, 6.386, 14.781], [10.06, 7.42, 6.255], [2.42, 7.739, 7.393], [3.704, 8.128, 9.705], [8.525, 2.838, 11.332], [0.741, 3.457, 9.496], [6.146, 5.43, 10.416], [6.4, 3.985, 6.801], [6.289, 8.754, 12.447], [0.164, 1.601, 13.892], [6.084, 2.982, 13.434], [7.18, 6.887, 5.948], [9.618, 8.591, 7.306], [0.555, 0.372, 15.03], [2.889, 2.609, 8.317], [0.535, 9.445, 9.628], [0.815, 3.618, 11.105], [7.051, 4.34, 9.587], [6.654, 5.325, 5.858], [0.404, 5.143, 11.549], [2.307, 5.9, 5.597], [6.117, 7.909, 5.218], [4.804, 4.817, 11.201], [0.992, 3.598, 6.791], [3.925, 4.242, 9.996], [8.722, 7.001, 5.389], [1.309, 7.29, 12.439], [6.251, 1.048, 8.365], [8.091, 9.01, 7.671], [9.764, 7.841, 15.584], [3.432, 8.661, 8.243], [2.211, 0.909, 10.382], [5.081, 9.286, 14.719], [0.709, 1.144, 8.239], [5.628, 0.645, 11.006], [4.889, 4.062, 7.37], [10.409, 6.648, 11.872], [2.571, 5.163, 8.072], [4.986, 8.916, 5.843], [6.064, 0.789, 16.147], [1.561, 0.126, 9.177], [7.644, 9.49, 14.428], [0.806, 8.001, 5.35], [0.138, 6.085, 7.015], [6.625, 2.439, 6.22], [5.583, 1.365, 13.65], [6.142, 3.026, 9.864], [9.764, 7.342, 10.564], [8.038, 1.488, 10.486], [8.416, 4.167, 10.427], [6.457, 8.475, 14.044], [2.778, 10.134, 8.236], [9.626, 8.958, 10.26], [1.266, 2.675, 8.126], [3.678, 4.028, 8.437], [6.469, 0.862, 6.74], [5.019, 3.578, 12.31], [5.033, 0.465, 14.97], [9.413, 6.634, 13.174], [7.447, 4.266, 8.0], [7.717, 10.283, 6.684], [4.834, 8.659, 7.449], [3.55, 8.438, 5.156], [6.434, 1.439, 9.901], [1.484, 5.181, 6.846], [7.299, 7.582, 7.434], [2.164, 3.431, 11.973], [8.296, 9.287, 9.294], [9.455, 9.61, 11.729], [5.354, 0.035, 5.815], [3.175, 9.668, 12.578], [2.321, 7.546, 5.778], [8.084, 9.644, 17.75], [10.632, 3.615, 18.718], [3.974, 4.405, 23.434], [6.419, 7.899, 23.481], [10.592, 1.116, 19.487], [6.739, 6.147, 21.669], [7.856, 0.899, 21.949], [2.587, 7.982, 19.873], [4.018, 6.144, 21.473], [8.068, 0.759, 19.808], [2.692, 0.713, 19.866], [9.272, 9.647, 21.472], [7.856, 4.398, 21.955], [9.226, 7.9, 23.43], [3.973, 0.9, 23.424], [2.607, 7.896, 21.951], [6.414, 0.895, 23.474], [1.771, 2.401, 19.025], [3.485, 0.838, 15.134], [2.787, 4.344, 19.814], [3.812, 9.553, 19.378], [7.493, 2.82, 12.593], [9.22, 0.901, 23.426], [8.012, 7.949, 19.87], [0.702, 7.661, 17.141], [10.52, 6.147, 23.058], [10.4, 7.933, 19.044], [2.607, 4.398, 21.955], [5.272, 9.645, 23.053], [6.738, 2.649, 21.667], [1.492, 9.648, 21.671], [3.717, 7.793, 15.936], [5.003, 5.081, 18.473], [6.418, 4.394, 23.485], [1.444, 2.036, 17.111], [9.266, 2.652, 21.473], [5.27, 6.146, 23.061], [2.604, 0.899, 21.954], [4.017, 2.655, 21.474], [9.104, 6.232, 19.204], [7.859, 7.897, 21.955], [4.843, 3.367, 19.434], [1.488, 6.147, 21.664], [1.932, 8.704, 15.429], [8.274, 4.451, 19.84], [10.359, 5.9, 17.62], [9.014, 2.601, 19.299], [9.224, 4.405, 23.431], [4.02, 9.645, 21.468], [1.487, 2.648, 21.664], [5.681, 10.07, 18.796], [7.656, 6.438, 17.85], [6.597, 2.666, 18.831], [5.007, 7.713, 19.443], [2.011, 0.244, 16.441], [0.313, 9.762, 17.408], [10.519, 9.647, 23.06], [3.566, 6.269, 19.215], [1.169, 7.895, 23.481], [1.163, 0.899, 23.482], [5.269, 2.648, 23.06], [3.628, 6.324, 14.723], [1.167, 4.395, 23.481], [2.632, 6.828, 17.432], [3.976, 7.898, 23.423], [6.861, 0.939, 17.954], [10.518, 2.648, 23.058], [6.617, 8.137, 18.361], [6.57, 6.963, 14.421], [9.622, 9.828, 19.282], [6.743, 9.646, 21.661], [9.266, 6.149, 21.472], [10.068, 2.714, 11.732], [2.253, 5.349, 13.384], [9.084, 10.297, 15.834], [6.118, 3.78, 14.778], [6.556, 5.569, 16.024], [3.29, 9.549, 17.44], [0.7, 5.747, 15.007], [1.23, 9.357, 13.306], [1.222, 1.015, 12.827], [3.774, 2.365, 18.294], [4.02, 5.968, 11.983], [4.317, 8.148, 11.652], [5.505, 7.505, 16.797], [3.288, 1.346, 12.049], [8.721, 5.257, 15.437], [0.462, 3.04, 14.506], [9.105, 1.112, 13.835], [8.717, 1.852, 17.318], [7.641, 0.076, 12.426], [10.394, 3.933, 16.408]]}, "notes_on_the_results": {"known_limit": "Where our DFT code holds a lanthanide's 4f shell in the core, it uses pslibrary's PAW files with an added f projector. That projector was set by agreement with VASP, so a repeat in VASP isn't wholly independent. "}, "run_times": ["melt and quench of 2 cells with the learned potential PET-MAD, 64 runs (164 atoms): 2,441 to 5,552 s each on 4 vCPUs (AMD EPYC, Intel Xeon).", "r²SCAN relaxation in our DFT code, 128 runs (164 atoms): 108 to 2,228 s each on 16 vCPUs (AMD EPYC, Intel Xeon).", "HSE06 single point in our DFT code, 4 runs (164 atoms): 458 to 1,429 s each on 16 vCPUs (AMD EPYC, Intel Xeon)."]}